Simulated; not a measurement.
{"formula": "NiO", "space_group": "Fm-3m", "property": "the optical frequencies, with the atoms that move in each", "method": {"name": "lattice dynamics at Γ, starting from the crystal as relaxed in r²SCAN+rVV10", "program": "our DFT code", "run_in": "r²SCAN+rVV10", "as_run": ["Our DFT code calculated the vibrations at Γ from displacements in r²SCAN+rVV10, for the relaxed crystal, in its magnetic order and averaged over that order's domains."], "in_general": "The harmonic frequencies at the zone centre of the primitive cell are calculated in the ground state's own method and magnetic order, for a metal or an insulator. They leave out the longitudinal shift, anharmonicity and the rest of the zone, so they can't show that a crystal is stable. Against 15 or more crystals' measurements, r²SCAN's and HSE06's highest frequency was typically 2 or 3% off, more if soft. Our DFT code gives the force constants, or VASP the forces on displaced atoms, from which our own scripts take them. The scripts impose the crystal's symmetry and the acoustic sum rule, and find the modes."}, "notes": ["Our DFT code calculated the vibrations at Γ from displacements in r²SCAN+rVV10, for the relaxed crystal, in its magnetic order and averaged over that order's domains."], "values": {"lowest_optical_vibration_at_Γ_in_cm⁻¹": 396, "highest_vibration_at_Γ_without_the_longitudinal_shift_in_cm⁻¹": 396}, "structure": {"cell": {"a": 4.15}, "sites": [["Ni", "4a", 0, 0, 0], ["O", "4b", 0.5, 0.5, 0.5]], "relaxed_in": "r²SCAN+rVV10", "starting_structure": "a measured one from the Crystallography Open Database"}, "notes_on_the_results": {"notes": ["Optical vibrations at Γ in cm⁻¹: 396 (×3). Its kinetic energy is 79% O and 21% Ni. In a polar crystal these are the transverse frequencies.", "Each element's frequency in cm⁻¹, if one of its atoms moved in every primitive cell, all in step, with the other atoms held, as a root mean square over sites and directions: Ni 183 and O 351. That leaves out the forces between an atom and its own copies, the nearest 2.9 Å away, so an atom that moved alone could be far faster. The root mean square of all the frequencies at Γ, with the three acoustic ones as zero, is 280 cm⁻¹."]}, "run_times": {"this_calculation": ["Our DFT code, r²SCAN+rVV10 finite-difference Γ-point phonons with their ground state (4 atoms, 500 k-points, spin-polarised): 3.3 min on 16 vCPUs (Intel Xeon)."]}}